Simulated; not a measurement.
{"formula": "NpAs2", "space_group": "P4/nmm", "property": "Bader charges", "method": {"name": "r²SCAN, with Bader's analysis of the density", "program": "our DFT code", "known_error": "In our tests on over 100 crystals, our DFT code's and VASP's mean charges of an element differed by 0.01 e in the median, and by about 0.3 e at most, in perchlorates, where our DFT code's match a calculation with all the electrons."}, "notes": ["Sites are numbered by element in the order of the structure's list, and are given only where an element's atoms differ by 0.05 e or more.", "A Bader charge is not an oxidation state: in a salt it's usually smaller, and in an alloy it also counts how the atoms share the space.", "Our own script averages the atoms' charges, and gives any maximum of the density on a bond between two like atoms of a non-metal or metalloid to those atoms.", "Electrons between the atoms, as in an electride, count as an atom's unless the density has a maximum there.", "The values leave out spin–orbit coupling.", "The remaining notes are on the crystal's structure and ground state.", "A real form can lie above another if it is made at high pressure or temperature. DFT can also misrank two forms, as r²SCAN puts rutile above anatase, and hcp Co above bcc.", "A partly filled 5f shell has several states in r²SCAN, and a calculation can end in one that is up to 0.1 eV per atom above the lowest, with another gap and another ranking of the magnetic orders. In our tests, r²SCAN's volumes for metals with moments on uranium, plutonium or americium ran from 6% too small to 15% too large.", "The ground state's moments on neptunium are the spins alone, without the orbital moments that spin–orbit coupling brings. The real moments on neptunium, and their order, may be quite different, and in many such metals they vanish.", "DFT can miss strong correlation in the 5f bands of neptunium, so the real states at the Fermi level may be quite different.", "r²SCAN can give a metal moments that are too large, or that the real one lacks, and can choose the wrong order."], "values": {"mean_charges_e": {"Np": 1.61, "As": -0.8}, "charges_of_unlike_sites_e": {"As1": -0.5, "As2": -1.11}, "mean_basin_volumes_Å3": {"Np": 19.6, "As": 23.1}}, "structure": {"origin_choice": 2, "cell": {"a": 3.997, "c": 8.256}, "sites": [["Np", "2c", 0.25, 0.25, 0.2848], ["As", "2a", 0.75, 0.25, 0], ["As", "2c", 0.25, 0.25, 0.64]], "relaxed_in": "r²SCAN", "starting_structure": "a measured one from the Crystallography Open Database"}, "ground_state": {"method": "r²SCAN", "program": "our DFT code", "energy_above_hull_meV_per_atom": 41, "magnetic_order": "antiferromagnetic"}, "notes_on_the_results": {"notes": ["The remaining notes are on the crystal's structure and ground state.", "The crystal lies 41 meV per atom above another structure of this formula, one built by analogy with a form of NpSb₂, in space group P2_1.", "Spin–orbit coupling takes the ground state's density of states at the Fermi level from 0.39 to 0.54 per eV per atom."]}, "run_times": {"this_property": ["Our DFT code, r²SCAN single point with Bader charges (12 atoms, 324 k-points, spin-polarised): 45 s on 16 vCPUs (AMD EPYC)."]}}